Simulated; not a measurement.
{"formula": "MgMoN2", "space_group": "P6_3/mmc", "property": "point defect", "of": {"defect": "Re on Mo's site"}, "method": {"name": "DD-RSH-CAM supercell at one k-point, with the atoms held where r²SCAN left them after a search in PBEsol, and corrected for its size", "program": "VASP 6.6.1, with our DFT code for the band gap and the permittivities, and pydefect 0.10.1 for the correction", "known_error": "Seventeen donors' levels were 0.19 eV from measured ones on average, but the six deeper than 0.1 eV were 0.4 off and the worst 1.7."}, "notes": ["Charges from +3 to −1 were calculated, in a supercell of 96 atoms whose images lie 10.1 Å apart. There, at one mean-value k-point, away from Γ, VASP relaxed 13 defect structures with PBEsol, and then, with r²SCAN, the best at each charge that the defect held. A relaxation stops, often at its first step in the second functional, once it is predicted to gain under 4 meV more in the first or 8 meV in the second, and that gain is counted. One that runs out of steps may have up to 50 meV left. The size correction (after Kumagai and Oba) uses a static permittivity of 11.0 to 17.3 by axis.", "VASP then ran DD-RSH-CAM on three of the defect's structures and on the perfect cell, with the atoms held. Those are the states that were stable in r²SCAN or might become so, and the hybrid hasn't tested any other charge. The valence-band top is the perfect cell's highest level, moved by r²SCAN's step from its k-point to the true top, and the gap of 1.3 eV is DD-RSH-CAM's by our DFT code. DD-RSH-CAM's share of exact exchange falls from 100% at short range to 9% at long range, which is the inverse of the crystal's electronic permittivity, and is half way between at 0.3 Å. Where a band edge is made of d levels whose shell isn't full, DD-RSH-CAM's gap can be far too wide: by 1 to 3 eV in the monoxides from MnO to NiO (Liu et al., 2020, J. Phys.: Condens. Matter 32, 015502). In our tests it is 0.7 eV too wide in TiO₂, whose shell is empty, and in LiCoO₂, whose cobalt has no moment, it is 6.5 eV where HSE06 gives 4.2."], "caution": "Some of these results are doubtful; see the notes after them.", "structure": {"cell": {"a": 2.909, "c": 10.527}, "sites": [["Mg", "2a", 0, 0, 0], ["Mo", "2c", "1/3", "2/3", 0.25], ["N", "4f", "1/3", "2/3", 0.6275]], "relaxed_in": "r²SCAN", "starting_structure": "a measured one from the Crystallography Open Database"}, "values": {"stable_charges": null, "transition_levels": null}, "ground_state": {"method": "r²SCAN", "program": "our DFT code", "energy_above_hull_meV_per_atom": 0, "magnetic_order": "none"}, "notes_on_the_results": {"notes": ["Its levels in DD-RSH-CAM aren't settled, since not every run finished soundly.", "Counting from the valence-band top, the study from r²SCAN's energies, in HSE06's gap of 1.2 eV, has (+1/0) at 1.17 eV. That puts (+1/0) 0.07 eV below HSE06's conduction-band bottom.", "These further numbers aren't settled. By DD-RSH-CAM's own states, at +1 and −1, the charge is +1 throughout the gap.", "The remaining notes are on the crystal's structure and ground state.", "At its size, the gap in r²SCAN is typically 20 to 40% too narrow, by our tests, and can be under half the real one."]}, "run_times": {"this_property": ["Our DFT code, r²SCAN DFPT permittivity and Born charges with their ground state (8 atoms, 243 k-points, 243-point k-mesh for the density and further k-points of its own for the field's response): 22 s on 4 vCPUs (Intel Xeon).", "Our DFT code, RPA@r²SCAN dielectric matrix at one q-point with its ground state (8 atoms, 9 k-points, 693 empty bands, 150 eV screening cutoff): 9 s on 4 vCPUs (Intel Xeon).", "Our DFT code, DD-RSH-CAM single point, 2 runs (8 atoms, 243 k-points): 15 to 17 s each on 16 vCPUs (AMD EPYC).", "Our DFT code, DD-RSH-CAM's screened stand-in single point with band energies (8 atoms, 243 k-points, bands at 1 k-point): 25 s on 16 vCPUs (AMD EPYC).", "Our DFT code, r²SCAN single point (8 atoms, 192 k-points): 4 s on 4 vCPUs (AMD EPYC).", "Our DFT code, HSE06 single point with band energies (8 atoms, 243 k-points, bands at 1 k-point): 13 s on 16 vCPUs (AMD EPYC).", "Our DFT code, HSE06 single point (8 atoms, 243 k-points): 11 s on 16 vCPUs (AMD EPYC).", "Our DFT code, r²SCAN single point with band energies (8 atoms, 300 k-points, bands at 4 k-points): 5 s on 4 vCPUs (AMD EPYC).", "Our DFT code, r²SCAN DFPT Γ-point phonons, permittivity and Born charges with their ground state (8 atoms, 243 k-points, 243-point k-mesh for the density and further k-points of its own for the field's response): 12 s on 16 vCPUs (AMD EPYC).", "pydefect, finite-size charge corrections, 18 runs: 2 to 3 s each on 4 vCPUs, summing to 42 s.", "Its runs, timed or not, include those on the perfect crystal, and the semilocal search for the defect's structures."]}}